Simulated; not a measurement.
{"formula": "C22H26Cd2N8O18", "space_group": "P-1", "property": "electric field gradients and quadrupole couplings", "method": {"name": "r²SCAN+rVV10", "program": "dft", "known_error": "In our tests on 74 crystals, 83 quadrupole couplings of various elements lay typically 10% from the measured ones, and within 25% four times in five, though small ones can be far off."}, "notes": ["The gradients are for atoms at rest. Vzz is the tensor's principal value of largest size. A coupling is the size of eQVzz/h, for the isotope's tabulated quadrupole moment Q (Stone, IAEA, INDC(NDS)-0833, 2021). A site's number counts its element's sites in the structure's order.", "Our tests had no ²H, and no ¹⁴N in a molecule. Where water or a CH₃, NH₃ or NH₄ group turns, a measured coupling is an average, and can be far smaller.", "The remaining notes are on the crystal's structure and ground state.", "The gap in r²SCAN+rVV10 is typically 20 to 30% too narrow, by our tests."], "caution": "Some of these results are doubtful; see the notes after them.", "values": {"sites": {"Cd": {"Vzz_1e21_V_per_m2": 8.0, "asymmetry": 0.43}, "C1": {"Vzz_1e21_V_per_m2": 3.64, "asymmetry": 0.22}, "C2": {"Vzz_1e21_V_per_m2": 4.08, "asymmetry": 0.09}, "C3": {"Vzz_1e21_V_per_m2": 3.69, "asymmetry": 0.29}, "C4": {"Vzz_1e21_V_per_m2": 2.57, "asymmetry": 0.26}, "C5": {"Vzz_1e21_V_per_m2": 2.43, "asymmetry": 0.32}, "C6": {"Vzz_1e21_V_per_m2": 3.7, "asymmetry": 0.21}, "C7": {"Vzz_1e21_V_per_m2": 3.75, "asymmetry": 0.23}, "C8": {"Vzz_1e21_V_per_m2": -2.5, "asymmetry": 0.2}, "C9": {"Vzz_1e21_V_per_m2": -2.98, "asymmetry": 0.73}, "C10": {"Vzz_1e21_V_per_m2": -2.94, "asymmetry": 0.12}, "C11": {"Vzz_1e21_V_per_m2": 3.54, "asymmetry": 0.4}, "O1": {"Vzz_1e21_V_per_m2": -11.6, "asymmetry": 0.69, "isotope": "17O", "quadrupole_coupling_size_MHz": 7.2, "highest_NQR_line_MHz": 2.0}, "O2": {"Vzz_1e21_V_per_m2": -12.1, "asymmetry": 0.44, "isotope": "17O", "quadrupole_coupling_size_MHz": 7.49, "highest_NQR_line_MHz": 2.17}, "O3": {"Vzz_1e21_V_per_m2": -10.5, "asymmetry": 0.72, "isotope": "17O", "quadrupole_coupling_size_MHz": 6.52, "highest_NQR_line_MHz": 1.81}, "O4": {"Vzz_1e21_V_per_m2": -12.9, "asymmetry": 0.74, "isotope": "17O", "quadrupole_coupling_size_MHz": 8.01, "highest_NQR_line_MHz": 2.21}, "O5": {"Vzz_1e21_V_per_m2": -12.0, "asymmetry": 0.8, "isotope": "17O", "quadrupole_coupling_size_MHz": 7.4, "highest_NQR_line_MHz": 2.02}, "O6": {"Vzz_1e21_V_per_m2": -11.1, "asymmetry": 0.82, "isotope": "17O", "quadrupole_coupling_size_MHz": 6.85, "highest_NQR_line_MHz": 1.87}, "O7": {"Vzz_1e21_V_per_m2": -22.1, "asymmetry": 0.69, "isotope": "17O", "quadrupole_coupling_size_MHz": 13.7, "highest_NQR_line_MHz": 3.8}, "O8": {"Vzz_1e21_V_per_m2": -22.4, "asymmetry": 0.62, "isotope": "17O", "quadrupole_coupling_size_MHz": 13.9, "highest_NQR_line_MHz": 3.91}, "O9": {"Vzz_1e21_V_per_m2": -15.2, "asymmetry": 0.73, "isotope": "17O", "quadrupole_coupling_size_MHz": 9.41, "highest_NQR_line_MHz": 2.6}, "N1": {"Vzz_1e21_V_per_m2": -7.07, "asymmetry": 0.82, "Vzz_axis": "at 40° to its shortest bond (to C)", "isotope": "14N", "quadrupole_coupling_size_MHz": 3.5, "highest_NQR_line_MHz": 3.33}, "N2": {"Vzz_1e21_V_per_m2": -8.09, "asymmetry": 0.71, "Vzz_axis": "at 38° to its shortest bond (to C)", "isotope": "14N", "quadrupole_coupling_size_MHz": 4.0, "highest_NQR_line_MHz": 3.71}, "N3": {"Vzz_1e21_V_per_m2": -2.46, "asymmetry": 0.08, "Vzz_axis": "at 61° to its shortest bond (to O)", "isotope": "14N", "quadrupole_coupling_size_MHz": 1.22, "highest_NQR_line_MHz": 0.939}, "N4": {"Vzz_1e21_V_per_m2": -4.85, "asymmetry": 0.18, "Vzz_axis": "at 87° to its shortest bond (to C)", "isotope": "14N", "quadrupole_coupling_size_MHz": 2.4, "highest_NQR_line_MHz": 1.9}, "H1": {"Vzz_1e21_V_per_m2": 2.81, "asymmetry": 0.01, "isotope": "2H", "quadrupole_coupling_size_MHz": 0.194, "highest_NQR_line_MHz": 0.146}, "H2": {"Vzz_1e21_V_per_m2": 3.55, "asymmetry": 0.1, "isotope": "2H", "quadrupole_coupling_size_MHz": 0.245, "highest_NQR_line_MHz": 0.19}, "H3": {"Vzz_1e21_V_per_m2": 3.56, "asymmetry": 0.12, "isotope": "2H", "quadrupole_coupling_size_MHz": 0.246, "highest_NQR_line_MHz": 0.192}, "H4": {"Vzz_1e21_V_per_m2": 2.81, "asymmetry": 0.08, "isotope": "2H", "quadrupole_coupling_size_MHz": 0.194, "highest_NQR_line_MHz": 0.15}, "H5": {"Vzz_1e21_V_per_m2": 2.79, "asymmetry": 0.14, "isotope": "2H", "quadrupole_coupling_size_MHz": 0.193, "highest_NQR_line_MHz": 0.152}, "H6": {"Vzz_1e21_V_per_m2": 2.82, "asymmetry": 0.03, "isotope": "2H", "quadrupole_coupling_size_MHz": 0.195, "highest_NQR_line_MHz": 0.148}, "H7": {"Vzz_1e21_V_per_m2": 3.18, "asymmetry": 0.13, "isotope": "2H", "quadrupole_coupling_size_MHz": 0.22, "highest_NQR_line_MHz": 0.172}, "H8": {"Vzz_1e21_V_per_m2": 2.85, "asymmetry": 0.03, "isotope": "2H", "quadrupole_coupling_size_MHz": 0.197, "highest_NQR_line_MHz": 0.149}, "H9": {"Vzz_1e21_V_per_m2": 2.64, "asymmetry": 0.08, "isotope": "2H", "quadrupole_coupling_size_MHz": 0.182, "highest_NQR_line_MHz": 0.141}, "H10": {"Vzz_1e21_V_per_m2": 3.94, "asymmetry": 0.13, "isotope": "2H", "quadrupole_coupling_size_MHz": 0.272, "highest_NQR_line_MHz": 0.213}, "H11": {"Vzz_1e21_V_per_m2": 2.67, "asymmetry": 0.07, "isotope": "2H", "quadrupole_coupling_size_MHz": 0.184, "highest_NQR_line_MHz": 0.141}, "H12": {"Vzz_1e21_V_per_m2": 4.05, "asymmetry": 0.11, "isotope": "2H", "quadrupole_coupling_size_MHz": 0.28, "highest_NQR_line_MHz": 0.218}, "H13": {"Vzz_1e21_V_per_m2": 2.7, "asymmetry": 0.11, "isotope": "2H", "quadrupole_coupling_size_MHz": 0.187, "highest_NQR_line_MHz": 0.145}}}, "structure": {"cell": {"a": 7.951, "b": 9.981, "c": 10.488, "alpha": 115.3, "beta": 96.28, "gamma": 91.24}, "sites": [["Cd", "2i", 0.0346, 0.0865, 0.2957], ["C", "2i", 0.1035, 0.7917, 0.2007], ["C", "2i", 0.1243, 0.5409, 0.1988], ["C", "2i", 0.1444, 0.297, 0.2108], ["C", "2i", 0.156, 0.6362, 0.1375], ["C", "2i", 0.1786, 0.3974, 0.1428], ["C", "2i", 0.2363, 0.5869, 0.0155], ["C", "2i", 0.2604, 0.3472, 0.022], ["C", "2i", 0.2539, 0.6954, 0.5884], ["C", "2i", 0.2845, 0.4423, 0.9593], ["C", "2i", 0.4236, 0.7874, 0.4937], ["C", "2i", 0.4689, 0.4199, 0.4499], ["O", "2i", 0.0234, 0.1791, 0.7327], ["O", "2i", 0.0661, 0.3425, 0.3167], ["O", "2i", 0.1895, 0.8876, 0.1813], ["O", "2i", 0.1799, 0.9513, 0.8849], ["O", "2i", 0.193, 0.1224, 0.5049], ["O", "2i", 0.1979, 0.1673, 0.1585], ["O", "2i", 0.3584, 0.4597, 0.7594], ["O", "2i", 0.4264, 0.2668, 0.7923], ["O", "2i", 0.5009, 0.025, 0.1722], ["N", "2i", 0.1809, 0.804, 0.5709], ["N", "2i", 0.2885, 0.8626, 0.5109], ["N", "2i", 0.3618, 0.3854, 0.8277], ["N", "2i", 0.4067, 0.681, 0.5408], ["H", "2i", 0.0578, 0.578, 0.2915], ["H", "2i", 0.1258, 0.1583, 0.5842], ["H", "2i", 0.1748, 0.0259, 0.982], ["H", "2i", 0.2006, 0.6284, 0.6341], ["H", "2i", 0.2312, 0.0265, 0.5011], ["H", "2i", 0.2597, 0.66, 0.9662], ["H", "2i", 0.2965, 0.9627, 0.8655], ["H", "2i", 0.3005, 0.2356, 0.9749], ["H", "2i", 0.3505, 0.3879, 0.4764], ["H", "2i", 0.4121, 0.0833, 0.156], ["H", "2i", 0.4491, 0.4072, 0.3406], ["H", "2i", 0.4371, 0.9445, 0.178], ["H", "2i", 0.4656, 0.1956, 0.55]], "relaxed_in": "r²SCAN+rVV10", "starting_structure": "a measured one from the Crystallography Open Database"}, "ground_state": {"method": "r²SCAN+rVV10", "program": "dft", "energy_above_hull_meV_per_atom": 262, "magnetic_order": "none"}, "notes_on_the_results": {"notes": ["By Löwdin's projections, N1's p orbital along the axis of Vzz holds 1.53 electrons, and the two across it 1.16 each on average; N2's p orbital along the axis of Vzz holds 1.50 electrons, and the two across it 1.13 each on average; N4's p orbital along the axis of Vzz holds 1.46 electrons, and the two across it 1.20 each on average. These counts move charge from anions to cations, so they compare only between sites with like neighbours, and to about 0.03 electron. In our tests such counts followed large changes of a gradient, but not always those of about 10%.", "Where the asymmetry is near 1, Vzz's sign and axis say little."]}, "run_times": {"this_property": ["r²SCAN+rVV10 single point with electric field gradients (76 atoms, 60 k-points): 45 s on 16 vCPUs (AMD EPYC).", "r²SCAN+rVV10 single point (76 atoms, 60 k-points): 82 s on 16 vCPUs (AMD EPYC).", "Together these used 34 vCPU-minutes."]}}